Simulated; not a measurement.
{"step": "Ru(dmbd)* + O* → Ru* + CH3C(CH2)C(CH2)(CH3)O*", "abbreviations": {"dmbd": "2,3-dimethylbutadiene, C6H10"}, "face": "Ru(10-11)", "about": "Part of a network of reactions for the thermal atomic layer deposition of Ru on itself. The slab was cut from the crystal at rev-vdW-DF2's lattice (a = 2.711, c = 4.276 Å), and is 6.5 Å thick, with its lowest 50% of atoms held. In rev-vdW-DF2 its surface energy is 10% above that of the lowest face that was tried, (0001). In rev-vdW-DF2's tests of this slab with Cl, CO and an adatom, a finer k-mesh than the energies' moved an energy of adsorption by up to 0.02 eV (1.0%), a wider cell (where the site was the same) by 0.008 eV (0.4%), and more held layers by 0.09 eV (4.8%), where the percentages are of those energies' mean size.", "method": "Plane-wave PAW DFT in our DFT code. rev-vdW-DF2 made the structures and vibrations, from starts that learned potentials proposed, and r²SCAN+rVV10, optB88-vdW and RPBE are single points on those structures. optB88-vdW is close kin to rev-vdW-DF2, so their agreement shows little, and RPBE has no dispersion, so it binds large fragments too weakly. A star marks what is adsorbed. Each fragment is alone in its cell on a clean face, where a film that grows is crowded and rough. Energies are electronic, with no zero-point energy unless they say so. The slab is Ru56, with its lowest 28 atoms held, in a cell of 0.93 nm² by 25 Å, with a dipole correction. Its k-mesh is 2×2 shifted for structures and 3×3 for energies, which are extrapolated from a Gaussian smearing of 0.2 eV. Each energy had a search for lower electronic states. rev-vdW-DF2's also tested for a magnet, and the other methods have spin only where it found one. Wavenumbers are with the slab held still, so by the reduced mass the stretch of a bond to one of its atoms is too low, by up to about half where that atom is much the lighter. Reactants and products are each at their lowest found, and apart, from runs that aren't among those timed here. Atoms count as bonded within 1.22 times the sum of their covalent radii plus 0.1 Å, and hollows of different stacking aren't told apart.", "search": "The learned potential PET-MAD began 64 scans, and refined the lowest. Another learned potential climbed from 32 copies of the lowest tops. DFT tried 1 of the lowest paths, and a lower one may exist. Moves between sites and conformers are taken to be faster than the step. One calculator jumped between all these structures, which is the likely cause of any warning on its trajectory's energy.", "known_errors": ["Against 15 barriers of small molecules on Ru, Rh, Ir and NiAl, derived from measurements (three are those of functionals that match molecular beams, one of them RPBE), the mean absolute error was 0.41 eV (46% of the mean size) in rev-vdW-DF2, 0.50 (55%) in r²SCAN+rVV10, 0.35 (39%) in optB88-vdW and 0.16 (18%) in RPBE. On average rev-vdW-DF2 put the 7 from the gas 0.56 eV (77%) too low, the 5 splittings on the surface 0.29 eV (31%) too low and the 3 recombinations 0.28 eV (22%) too high. In rev-vdW-DF2, 29 differences between them of over 0.2 eV (0.87 on average) were 58% off, and 86% had the right sign. So rev-vdW-DF2 missed our pass mark (0.2 eV and 25%, with differences under 50% off and 85% right in sign). RPBE met it. Trends between faces are barely tested. No measured case had a halogen, a precursor or a large ligand, or was on Mo or a silicide.", "In all 26 whole reactions that were checked against tabulated enthalpies (of metal halides, carbonyls and RuO₄), all four methods put the way from the gaseous precursor to the film too far uphill, by a mean 1.6 to 1.9 eV a molecule (47% to 57% of the mean size). Their spread doesn't show this error, and how it's shared among the steps is unknown.", "A random 162 steps were searched again on PET-MAD alone, about three times as hard and from another seed. In rev-vdW-DF2 its top was over 0.1 eV lower (about 14% of a typical barrier) in 24, and that much higher in 11. Only 10 of the lower ones were converged saddles that lead to the products, and those were at most 0.5 eV lower.", "As a test of the program alone, VASP made r²SCAN+rVV10 single points on the same structures for 1099 steps of smaller fragments without spin. Its barriers differed from our DFT code's by a mean 0.004 eV (0.6% of their mean size), and by at most 0.03."], "outcome": "The top is a saddle that was converged on DFT's forces, with a negative curvature along its mode. DFT relaxations from its two sides gave the structures before and after it. Those could stop at 0.05 eV/Å, so either may be a shelf and no true minimum. It's the highest point of a path of several stages, not all of which DFT followed.", "reaction_energy_eV": {"rev-vdW-DF2": 0.94, "r²SCAN+rVV10": 1.0, "optB88-vdW": 0.98, "RPBE": 1.1, "range": "0.16 eV, 16% of their mean size (0.06 eV without RPBE)", "signs": "agree"}, "in_rev-vdW-DF2": {"apart": {"Ru(dmbd)*": "Ru to 4 Ru; C to 2 Ru; C to 1 Ru", "O*": "O to 3 Ru", "Ru*": "Ru to 4 Ru", "CH3C(CH2)C(CH2)(CH3)O*": "C to 2 Ru (×2); C to 1 Ru; H to 1 Ru; O to 2 Ru"}, "along_the_path": {"before": {"eV_against_the_top_on_the_structures_mesh": -0.77, "parting_Ru1–C11_Å": 2.29, "forming_C5–O18_Å": 1.52, "bonded": "Ru to 4 Ru; C to 1 Ru (×3); O to 3 Ru"}, "top": {"eV_against_the_top_on_the_structures_mesh": 0.0, "parting_Ru1–C11_Å": 3.63, "forming_C5–O18_Å": 1.5, "bonded": "Ru to 4 Ru; C to 2 Ru; C to 1 Ru (×2); O to 2 Ru"}, "after": {"eV_against_the_top_on_the_structures_mesh": -0.2, "parting_Ru1–C11_Å": 4.22, "forming_C5–O18_Å": 1.5, "bonded": "Ru to 3 Ru; C to 2 Ru; C to 1 Ru (×2); O to 2 Ru"}}, "at_the_top": {"bonds_to_the_slab_Å": {"Ru1–Ru(s)": [2.32, 2.36, 2.89, 3.01], "C2–Ru(s)": [2.16, 2.49], "C10–Ru(s)": [2.16], "C11–Ru(s)": [2.24], "O18–Ru(s)": [2.1, 2.12]}, "own_bonds_Å": {"C2–C5": 1.53, "C5–C6": 1.52, "C5–C10": 1.52, "C10–C11": 1.44, "C10–C14": 1.52, "C5–O18": 1.5}, "bader_charge_e": -1.05, "bader_charges_e": {"Ru1": -0.1, "C2": -0.25, "C5": 0.4, "C6": 0.02, "C10": -0.09, "C11": -0.2, "C14": 0.02, "O18": -0.91}, "work_function_eV": {"clean": 5.2, "with_it": 4.04}, "d_band_centre_of_the_bonded_atoms_when_clean_eV": -1.38, "largest_move_of_a_slab_atom_Å": 0.15, "wavenumbers_cm-1": "46i 76 98 111 115 194 215 226 227 253 295 309 329 338 413 424 486 499 519 562 580 672 706 718 858 881 915 964 981 999 1009 1065 1126 1129 1231 1274 1331 1341 1347 1402 1413 1422 1425 1442 2670 2889 2891 2926 2941 2954 2981 3010 3012 3025", "structure_Å": "Ru1 0.00 0.00 1.74; C2 -6.08 2.31 1.66; H3 -7.08 2.57 2.06; H4 -6.01 1.20 1.80; C5 -4.98 3.10 2.36; C6 -5.33 3.51 3.78; H7 -5.36 2.63 4.43; H8 -4.60 4.23 4.17; H9 -6.32 3.99 3.79; C10 -3.61 2.45 2.21; C11 -3.46 1.03 2.09; H12 -4.30 0.36 2.32; H13 -2.49 0.62 2.40; C14 -2.47 3.21 2.87; H15 -2.49 4.28 2.64; H16 -1.50 2.82 2.53; H17 -2.52 3.09 3.97; O18 -4.95 4.36 1.54; Ru(s) -0.93 -0.64 -0.33; Ru(s) -0.89 2.06 -0.25; Ru(s) 1.35 0.71 0.00; Ru(s) 1.31 -1.95 0.05; Ru(s) -5.81 0.74 -0.26; Ru(s) -5.79 3.44 -0.16; Ru(s) -3.46 2.05 0.09; Ru(s) -3.55 4.79 0.02"}}, "run_times": ["a search for a fragment's poses with the learned potential PET-MAD (73 atoms): 551 s on 16 vCPUs (AMD EPYC).", "a search for a step's saddles with the learned potential PET-MAD (74 atoms): 3,596 s on 16 vCPUs (AMD EPYC).", "rev-vdW-DF2 search for a saddle and its ends in our DFT code, with the learned potential PET-MAD choosing the steps (74 atoms): 468 s on 16 vCPUs (AMD EPYC).", "rev-vdW-DF2 relaxation of a slab in our DFT code (56 atoms): 27 s on 16 vCPUs (AMD EPYC).", "rev-vdW-DF2 single point on a slab in our DFT code, with a search for lower electronic states, 3 runs (56 to 74 atoms): 19 to 1,302 s each on 16 vCPUs (AMD EPYC, Intel Xeon).", "r²SCAN+rVV10 single point on a slab in our DFT code, with a search for lower electronic states, 2 runs (56 to 74 atoms): 107 to 170 s each on 16 vCPUs (AMD EPYC).", "optB88-vdW single point on a slab in our DFT code, with a search for lower electronic states, 2 runs (56 to 74 atoms): 57 to 68 s each on 16 vCPUs (AMD EPYC, Intel Xeon).", "RPBE single point on a slab in our DFT code, with a search for lower electronic states, 2 runs (56 to 74 atoms): 29 to 46 s each on 16 vCPUs (AMD EPYC).", "searches for saddles and their ends with a learned potential, and not DFT (74 atoms): 39 s on one shared H100.", "rev-vdW-DF2 force constants of an adsorbate by finite differences in our DFT code, 3 runs (74 atoms): 409 to 575 s each on 16 vCPUs (AMD EPYC)."]}